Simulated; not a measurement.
{"formula": "FrRbAg2Te2", "space_group": "P-3m1", "property": "electric field gradients and quadrupole couplings", "method": {"name": "r²SCAN+rVV10", "program": "dft", "known_error": "In our tests on 74 crystals, 83 quadrupole couplings of various elements lay typically 10% from the measured ones, and within 25% four times in five, though small ones can be far off."}, "notes": ["The gradients are for atoms at rest. Vzz is the tensor's principal value of largest size. A coupling is the size of eQVzz/h, for the isotope's tabulated quadrupole moment Q (Stone, IAEA, INDC(NDS)-0833, 2021).", "Spin–orbit coupling is left out, which can move the gradients at and beside Te. In our tests it moved some heavy elements' by next to nothing, and Bi's in Bi₂Se₃ by over half.", "We haven't compared a gradient at Fr with measurement, so the known error doesn't cover it.", "The remaining notes are on the crystal's structure and ground state.", "Nearly all the compounds of Fr from which the hull is built are copies of like elements' compounds, so a missing competing phase is likelier than usual.", "r²SCAN+rVV10 puts Cu's and Ag's filled d levels too high, so such a compound's gap is typically 0.6 to 1.1 eV too narrow, and can close.", "With spin–orbit coupling a gap in r²SCAN+rVV10 is usually too narrow, so it needn't be nearer the real one than the gap without."], "values": {"sites": {"Fr": {"Vzz_1e21_V_per_m2": -18.8, "asymmetry": 0.0}, "Rb": {"Vzz_1e21_V_per_m2": -1.57, "asymmetry": 0.0, "Vzz_axis": "along c", "isotope": "87Rb", "quadrupole_coupling_size_MHz": 5.07, "highest_NQR_line_MHz": 2.53}, "Ag": {"Vzz_1e21_V_per_m2": 17.6, "asymmetry": 0.0}, "Te": {"Vzz_1e21_V_per_m2": -22.5, "asymmetry": 0.0}}}, "structure": {"cell": {"a": 4.807, "c": 10.685}, "sites": [["Fr", "1a", 0, 0, 0], ["Rb", "1b", 0, 0, 0.5], ["Ag", "2d", "1/3", "2/3", 0.266], ["Te", "2d", "1/3", "2/3", 0.7343]], "relaxed_in": "r²SCAN+rVV10", "starting_structure": "a guess, made by putting other elements into another crystal's structure, with its cell estimated from like compounds, by learned potentials and a fit to DFT's volumes"}, "ground_state": {"method": "r²SCAN+rVV10", "program": "dft", "energy_above_hull_meV_per_atom": 0, "magnetic_order": "none"}, "run_times": {"this_property": ["r²SCAN+rVV10 single point with electric field gradients (6 atoms, 243 k-points): 20 s on 4 vCPUs (Intel Xeon)."]}}